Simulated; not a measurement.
{"material": "amorphous SiO₂/largely crystalline HfO₂ with an oxide layer of 75% Gd and 25% Lu", "family": "dipole layers between amorphous silica and largely crystalline hafnia", "design": {"dopant": "Gd", "codopant": "Lu", "share": 25}, "added_cations_1e14_per_cm2": {"Gd": 5.44, "Lu": 1.81}, "method": "Learned potentials made this structure. NEP89 quenched the two films, and PET-MAD relaxed them, and then, with every mass set to 25 u, melted the middle of the stack at 5000 K, held it at 3200 K for 4.5 ps, cooled it to 1400 K in 9 ps and then to 100 K, and relaxed it. r²SCAN in VASP at 420 eV (PAW, Γ point, dipole correction) then relaxed it for up to 12 steps, towards 0.12 eV/Å. Atoms tagged 0 stayed where the potentials put them, and those tagged 2 moved as one body. A threshold shift is the vacuum step of a blank, which is the same stack with a layer of HfO₂, less this stack's. The learned potential is poor for open 4f shells, so it melted Y in place of Gd, and only the DFT relaxation tells the two apart. There Gd is trivalent, with its 4f electrons held in the core, so their levels are left out of the gap. Our DFT code has no PAW file of Eu, Gd or Yb with 4f in the core, so VASP calculated these cells. The undoped ones are our DFT code's.", "check_against_measurements": "This method missed its check: for six elements, differences between mean shifts were 0.32 V off, where 0.25 was allowed and predicting no change gives 0.44. That supports a large change's direction, and not its size. The other quantities are unchecked. Measured with Gd alone, in other stacks: about −0.35 V from a cap of unknown dose, though +0.11 V without the gate's silicon overlayer (Caraveo-Frescas et al., Applied Physics Letters, 2012). No measured shift was compared for Lu.", "limits": "There is no silicon channel, gate metal or fixed charge, and the layer was put at the interface by hand. The potentials have no explicit long-range electrostatics. PET-MAD's energies favour large dipoles more than r²SCAN's do, so it probably exaggerates differences between layers. The slab's free faces can set its gap. The melt's height is fixed by an assumed volume for each oxide, which the added thickness mostly repeats.", "note": "This is one small glass. Its step scatters from glass to glass by 0.6 to 1.2 V, depending on the layer, so only the mean of many is a prediction. A state's shares are of its weight inside VASP's PAW spheres, and another division would give other shares.", "zero_of_the_shifts": "The blank only adds HfO₂ to HfO₂, which should shift nothing, yet its vacuum step lies 0.26 ± 0.05 V from that of the stack with no layer, for an unknown cause. So the zero of these shifts is unsure by about that much, and those from the blank were mostly more negative than the measured ones.", "threshold_shift_of_all_cells_V": {"mean": -0.464, "standard_error": 0.085, "cells": 128, "mean_from_the_stack_with_no_layer": -0.2}, "r2SCAN": {"vacuum_step_hafnia_less_silica_eV": -0.136, "slab_gap_eV": 3.622, "highest_filled_state_shares": {"O": 0.9, "Si": 0.0, "Hf": 0.05, "Gd": 0.04, "Lu": 0.01}, "lowest_empty_state_shares": {"O": 0.03, "Si": 0.01, "Hf": 0.0, "Gd": 0.96, "Lu": 0.0}, "threshold_shift_V": -1.326, "largest_force_left_eV_per_angstrom": 0.375, "dopants": {"Gd": {"effective_coordination_number": 5.21, "oxygen_bond_angstrom": 2.29, "share_of_its_oxygens_on_Si": 0.4, "share_of_its_oxygens_on_Hf": 0.5}, "Lu": {"effective_coordination_number": 4.86, "oxygen_bond_angstrom": 2.143, "share_of_its_oxygens_on_Si": 0.1, "share_of_its_oxygens_on_Hf": 0.8}}, "Si_O_Si_bridges": 44, "oxygens_on_one_Si": 8, "O_O_bonds": 0}, "structure_from_the_learned_potentials": {"cell_angstrom": [10.5, 10.5, 29.0], "elements": "O Si O O O O O O O O O O O Si Si Si O O Si Si O O O O Si Si O Si Si O Si O Si O O O O Si O Si Si O O O Si O O O O O Si O O O O O O O Si O Si O Si O O Si Si Si Si O O O Hf O O Hf Hf O O O O O O O O O O O O Hf O O O Hf O Hf O O O O O O Hf O Hf O O Hf Hf Hf O O Hf O O O Hf Hf O O O O Hf O Hf Hf O Hf O Hf O Hf O O Hf Hf O O O Hf O O O Hf O O Gd Gd Gd O Gd O O O Gd O Lu O O Gd O O Lu O", "tags": "01100111000100001100110111110001100100111000001010010110000111100011001111121122222111212221111211212221112211212222112211212122112221122211121211111111111111111111", "positions_angstrom": [[9.02, 7.674, 5.955], [7.973, 8.622, 12.167], [3.395, 7.58, 10.598], [6.569, 7.898, 8.564], [5.704, 0.952, 7.606], [2.614, 9.369, 12.551], [5.651, 5.237, 14.05], [2.074, 1.806, 9.691], [7.184, 9.766, 6.017], [5.627, 4.313, 5.388], [6.888, 3.154, 7.273], [1.037, 3.54, 11.694], [9.786, 10.264, 5.914], [10.114, 6.482, 6.293], [3.222, 9.884, 6.235], [6.782, 3.162, 5.645], [9.554, 8.556, 12.542], [1.951, 9.73, 15.022], [4.653, 4.762, 6.654], [9.652, 3.538, 5.929], [5.689, 5.544, 10.187], [3.544, 7.6, 14.34], [3.261, 10.345, 7.787], [5.879, 2.778, 9.653], [5.787, 4.003, 10.792], [2.054, 7.014, 9.853], [2.479, 9.872, 10.058], [0.216, 7.498, 12.149], [9.175, 4.836, 8.551], [6.327, 1.685, 5.154], [5.993, 0.391, 6.082], [7.356, 0.082, 9.708], [3.379, 9.119, 11.176], [0.166, 2.249, 5.788], [3.303, 5.57, 6.23], [0.827, 7.802, 10.653], [5.41, 5.811, 7.62], [2.508, 6.942, 6.647], [4.917, 9.567, 11.524], [3.942, 2.492, 12.706], [7.613, 9.064, 9.22], [2.224, 7.022, 8.239], [3.272, 8.268, 6.154], [9.987, 6.098, 7.885], [8.67, 9.215, 6.445], [1.891, 0.118, 5.613], [7.995, 8.254, 10.589], [4.352, 3.371, 7.491], [5.253, 1.438, 12.666], [10.084, 5.055, 5.482], [0.534, 0.724, 6.317], [9.782, 4.326, 9.956], [1.067, 7.062, 5.935], [10.352, 1.343, 11.196], [7.184, 3.703, 11.609], [8.748, 9.251, 8.067], [8.274, 3.358, 5.073], [9.363, 3.619, 7.512], [5.638, 2.512, 8.079], [2.619, 1.653, 12.178], [5.642, 10.364, 12.773], [4.446, 3.675, 11.658], [0.437, 4.83, 10.986], [4.597, 10.316, 5.514], [0.81, 0.624, 7.946], [6.348, 6.304, 8.82], [1.354, 2.0, 11.172], [2.335, 8.607, 13.96], [2.168, 0.381, 8.836], [7.698, 5.417, 8.815], [7.19, 7.535, 13.042], [1.714, 5.48, 10.239], [10.131, 4.375, 16.124], [8.659, 6.721, 19.454], [7.208, 9.253, 20.193], [2.016, 0.733, 23.494], [2.029, 9.891, 19.644], [0.542, 5.805, 19.508], [3.765, 7.132, 23.926], [3.764, 9.939, 23.866], [7.263, 9.941, 23.874], [7.266, 1.882, 23.925], [3.765, 4.69, 23.872], [6.934, 2.321, 16.442], [5.178, 3.626, 18.169], [4.363, 6.033, 16.362], [9.005, 4.736, 21.918], [0.378, 2.346, 16.42], [9.014, 7.457, 22.11], [9.014, 0.735, 23.497], [5.514, 9.984, 21.913], [4.036, 1.552, 16.592], [10.181, 5.913, 11.998], [5.309, 9.943, 19.764], [0.222, 8.659, 20.242], [2.015, 5.984, 23.499], [7.266, 4.864, 18.174], [5.894, 6.866, 18.805], [9.004, 9.985, 21.912], [1.934, 0.742, 17.982], [7.263, 4.692, 23.88], [5.514, 4.736, 21.917], [5.516, 0.734, 23.498], [3.564, 3.105, 14.135], [5.515, 4.998, 19.618], [4.648, 9.481, 17.921], [3.765, 1.88, 23.924], [0.266, 3.32, 22.398], [7.341, 2.623, 18.332], [2.116, 4.62, 19.859], [2.013, 4.732, 21.916], [9.395, 3.623, 18.078], [3.767, 8.57, 22.395], [2.016, 2.205, 22.107], [5.515, 7.457, 22.113], [2.012, 9.98, 21.911], [0.066, 7.444, 18.46], [9.076, 4.849, 19.729], [0.263, 9.939, 23.864], [0.266, 7.132, 23.924], [3.858, 3.478, 20.315], [5.935, 1.147, 18.743], [0.266, 8.569, 22.394], [1.334, 4.947, 15.454], [7.265, 3.325, 22.401], [9.076, 9.968, 19.741], [7.266, 7.133, 23.927], [3.766, 3.321, 22.398], [0.238, 3.414, 20.27], [3.79, 2.101, 18.543], [0.267, 1.88, 23.923], [9.014, 5.986, 23.502], [5.517, 2.207, 22.112], [7.289, 3.66, 20.272], [7.618, 7.133, 17.617], [5.516, 5.985, 23.502], [9.015, 2.209, 22.11], [0.264, 4.69, 23.869], [3.732, 8.667, 20.266], [0.3, 2.095, 18.526], [7.246, 6.233, 15.851], [2.015, 7.454, 22.109], [0.368, 0.604, 19.922], [7.265, 8.574, 22.398], [7.321, 10.179, 12.402], [9.726, 6.258, 17.037], [5.831, 0.238, 16.469], [6.047, 4.452, 16.152], [8.196, 1.526, 11.002], [1.205, 7.485, 13.423], [3.201, 5.338, 14.601], [3.596, 5.854, 19.397], [8.756, 1.207, 18.723], [3.636, 0.711, 19.98], [7.65, 5.267, 13.287], [8.843, 4.239, 14.661], [3.916, 7.458, 18.015], [5.481, 9.847, 14.277], [2.087, 3.285, 18.371], [5.76, 7.558, 14.866], [9.097, 8.813, 18.071], [6.703, 8.651, 16.559], [2.093, 1.154, 15.863], [1.867, 8.324, 18.212]]}, "structure_after_r2SCAN": {"cell_angstrom": [10.5, 10.5, 29.0], "elements": "O Si O O O O O O O O O O O Si Si Si O O Si Si O O O O Si Si O Si Si O Si O Si O O O O Si O Si Si O O O Si O O O O O Si O O O O O O O Si O Si O Si O O Si Si Si Si O O O Hf O O Hf Hf O O O O O O O O O O O O Hf O O O Hf O Hf O O O O O O Hf O Hf O O Hf Hf Hf O O Hf O O O Hf Hf O O O O Hf O Hf Hf O Hf O Hf O Hf O O Hf Hf O O O Hf O O O Hf O O Gd Gd Gd O Gd O O O Gd O Lu O O Gd O O Lu O", "tags": "01100111000100001100110111110001100100111000001010010110000111100011001111121122222111212221111211212221112211212222112211212122112221122211121211111111111111111111", "positions_angstrom": [[9.02, 7.674, 5.955], [8.107, 8.493, 12.108], [3.462, 7.501, 10.5], [6.569, 7.898, 8.564], [5.704, 0.952, 7.606], [2.768, 9.214, 12.485], [5.792, 4.93, 13.744], [2.126, 1.793, 9.691], [7.184, 9.766, 6.017], [5.627, 4.313, 5.388], [6.888, 3.154, 7.273], [1.093, 3.465, 11.682], [9.786, 10.264, 5.914], [10.114, 6.482, 6.293], [3.222, 9.884, 6.235], [6.782, 3.162, 5.645], [9.678, 8.496, 12.514], [2.133, 9.421, 14.95], [4.653, 4.762, 6.654], [9.652, 3.538, 5.929], [5.711, 5.499, 10.188], [3.693, 7.321, 14.14], [3.261, 10.345, 7.787], [5.84, 2.762, 9.635], [5.819, 3.956, 10.8], [2.091, 6.936, 9.834], [2.502, 9.84, 10.035], [0.291, 7.403, 12.102], [9.175, 4.836, 8.551], [6.327, 1.685, 5.154], [5.993, 0.391, 6.082], [7.332, 0.061, 9.71], [3.467, 9.036, 11.066], [0.166, 2.249, 5.788], [3.303, 5.57, 6.23], [0.873, 7.729, 10.607], [5.41, 5.811, 7.62], [2.508, 6.942, 6.647], [5.024, 9.454, 11.334], [4.086, 2.296, 12.672], [7.624, 9.054, 9.219], [2.224, 7.022, 8.239], [3.272, 8.268, 6.154], [9.987, 6.098, 7.885], [8.67, 9.215, 6.445], [1.891, 0.118, 5.613], [8.134, 8.212, 10.515], [4.352, 3.371, 7.491], [5.375, 1.243, 12.561], [10.084, 5.055, 5.482], [0.534, 0.724, 6.317], [9.819, 4.285, 9.924], [1.067, 7.062, 5.935], [10.451, 1.229, 11.216], [7.25, 3.572, 11.52], [8.748, 9.251, 8.067], [8.274, 3.358, 5.073], [9.363, 3.619, 7.512], [5.638, 2.512, 8.079], [2.694, 1.549, 12.182], [5.744, 10.156, 12.636], [4.482, 3.536, 11.656], [0.486, 4.742, 10.955], [4.597, 10.316, 5.514], [0.81, 0.624, 7.946], [6.348, 6.304, 8.82], [1.424, 1.919, 11.193], [2.505, 8.357, 13.846], [2.168, 0.381, 8.836], [7.698, 5.417, 8.815], [7.365, 7.332, 12.897], [1.763, 5.398, 10.21], [10.317, 3.815, 15.851], [8.956, 6.154, 19.126], [7.494, 8.696, 19.845], [2.302, 0.138, 23.139], [2.294, 9.347, 19.328], [0.837, 5.221, 19.118], [4.052, 6.537, 23.571], [4.051, 9.344, 23.512], [7.55, 9.346, 23.519], [7.553, 1.287, 23.57], [4.052, 4.094, 23.517], [7.213, 1.827, 16.131], [5.455, 3.076, 17.888], [4.561, 5.64, 16.111], [9.292, 4.141, 21.563], [0.602, 1.864, 16.158], [9.301, 6.862, 21.756], [9.301, 0.14, 23.142], [5.8, 9.389, 21.558], [4.345, 1.029, 16.36], [10.219, 5.831, 11.948], [5.605, 9.405, 19.451], [0.493, 8.088, 19.9], [2.302, 5.389, 23.144], [7.506, 4.328, 17.806], [6.188, 6.307, 18.501], [9.291, 9.39, 21.557], [2.204, 0.235, 17.712], [7.55, 4.097, 23.525], [5.801, 4.141, 21.562], [5.803, 0.139, 23.143], [3.828, 2.806, 14.162], [5.827, 4.452, 19.307], [4.972, 8.914, 17.618], [4.052, 1.285, 23.569], [0.553, 2.725, 22.044], [7.627, 2.115, 18.015], [2.408, 4.059, 19.522], [2.3, 4.136, 21.561], [9.632, 3.069, 17.806], [4.054, 7.975, 22.04], [2.303, 1.61, 21.752], [5.802, 6.862, 21.758], [2.299, 9.385, 21.556], [0.345, 6.898, 18.141], [9.39, 4.302, 19.433], [0.55, 9.344, 23.509], [0.553, 6.537, 23.569], [4.118, 2.887, 19.988], [6.222, 0.63, 18.488], [0.552, 7.974, 22.039], [1.484, 4.467, 15.187], [7.552, 2.73, 22.046], [9.347, 9.408, 19.399], [7.553, 6.538, 23.572], [4.053, 2.726, 22.043], [0.537, 2.847, 19.936], [4.076, 1.554, 18.299], [0.554, 1.286, 23.568], [9.301, 5.391, 23.147], [5.804, 1.612, 21.757], [7.583, 3.122, 19.925], [7.913, 6.542, 17.288], [5.803, 5.39, 23.147], [9.302, 1.614, 21.755], [0.551, 4.095, 23.514], [4.028, 8.094, 19.914], [0.548, 1.546, 18.251], [7.491, 5.663, 15.474], [2.302, 6.859, 21.754], [0.626, 0.034, 19.608], [7.552, 7.979, 22.043], [7.427, 10.02, 12.354], [9.938, 5.711, 16.73], [6.18, -0.261, 16.243], [6.133, 3.888, 15.822], [8.264, 1.434, 11.072], [1.329, 7.296, 13.317], [3.319, 5.074, 14.376], [3.909, 5.269, 19.116], [9.025, 0.647, 18.381], [3.912, 0.12, 19.676], [7.924, 5.056, 13.232], [9.114, 3.678, 14.336], [4.184, 6.942, 17.858], [5.551, 9.527, 14.083], [2.378, 2.732, 18.041], [5.9, 7.15, 14.661], [9.388, 8.246, 17.759], [7.058, 8.101, 16.281], [2.373, 0.828, 15.651], [2.147, 7.774, 17.919]]}, "run_times": ["melt and quench of 2 cells with the learned potential PET-MAD, 64 runs (164 atoms): 1,991 to 5,593 s each on 4 vCPUs (AMD EPYC, Intel Xeon).", "r²SCAN relaxation in VASP, 128 runs (164 atoms): 2,190 to 6,919 s each on 16 vCPUs (AMD EPYC, Intel Xeon).", "a step, with no result as it stopped with an error, 8 runs: 3,705 to 4,633 s each on 16 vCPUs (AMD EPYC, Intel Xeon)."]}